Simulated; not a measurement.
{"formula": "TiMnSb", "space_group": "Pnma", "property": "Mössbauer parameters", "of": {"nucleus": "121Sb"}, "method": {"name": "r²SCAN", "program": "dft", "known_error": "In our tests its isomer shifts missed 16 measured ones by 0.5 mm/s on average, and its quadrupole couplings missed 83 measured ones of various elements, three of them Sb's, by 10% in the median."}, "notes": ["The parameters are for atoms at rest. Velocities are for the γ ray of 37.13 keV. The coupling is eQVzz, for the ground level's tabulated quadrupole moment Q of −543 mb (Stone, IAEA, INDC(NDS)-0833, 2021).", "The hyperfine field rests on the calculated magnetic order, leaves out its orbital and dipolar parts, and isn't given as a value. At Sb in Pd₂MnSb it was 15% too large (Phys. Rev. C 13, OSTI 7362589).", "The isomer shift is against InSb, from the density at the nucleus by a straight line that is fitted to the measured shifts of 16 sites. In our tests that line put InSb itself at +0.47 mm/s, and not at zero. How well it ranks similar crystals hasn't been tested.", "Spin–orbit coupling is left out, which can move the gradients at and beside Sb. In our tests it moved some heavy elements' by next to nothing, and Bi's in Bi₂Se₃ by over half.", "The gradients are those of the magnetic state, whose order, uneven filling of the orbitals or slight distortion can give a site a gradient or an asymmetry that the structure's symmetry forbids.", "The remaining notes are on the crystal's structure and ground state.", "r²SCAN can give a metal moments that are too large, or that the real one lacks, and can choose the wrong order.", "r²SCAN's large moments on Mn made several metals' volumes over 5% too large in our tests."], "caution": "The crystal's structure or ground state is in some doubt; see the notes after the results.", "values": {"sites": {"Sb": {"isomer_shift_mm_per_s": 2.32, "quadrupole_coupling_mm_per_s": -2.93, "Vzz_1e21_V_per_m2": 6.68, "asymmetry": 0.27, "Vzz_axis": "at 43° to its shortest bond (to Mn)", "contact_hyperfine_field_T": null}}}, "structure": {"cell": {"a": 6.859, "b": 3.99, "c": 8.043}, "sites": [["Ti", "4c", 0.0577, 0.25, 0.2185], ["Mn", "4c", 0.1217, 0.25, 0.5701], ["Sb", "4c", 0.2192, 0.25, 0.8908]], "relaxed_in": "r²SCAN", "starting_structure": "a guess, made by putting other elements into a known structure and scaling its cell"}, "ground_state": {"method": "r²SCAN", "program": "dft", "energy_above_hull_meV_per_atom": 17, "magnetic_order": "ferrimagnetic"}, "notes_on_the_results": {"notes": ["At Sb the calculation gives a contact hyperfine field of +13.1 T, counted as positive along the crystal's net spin moment.", "By Löwdin's projections, Sb's valence shell holds 1.58 s and 4.07 p electrons, of which the p orbital along the axis of Vzz holds 1.32 electrons, and the two across it 1.37 each on average. These counts move charge from anions to cations, so they compare only between sites with like neighbours, and to about 0.03 electron. In our tests an imbalance of under 0.2 electron followed the gradient poorly. In a few test crystals an s electron was worth about −19 mm/s of shift, and a p electron +1.", "The remaining notes are on the crystal's structure and ground state.", "The crystal lies 17 meV per atom above another structure of this formula, one from Alexandria in space group P4/nmm."]}, "run_times": {"this_property": ["r²SCAN single point with electric field gradients, 2 runs (12 atoms, spin-polarised): 61 s (400 k-points) and 1.7 min (840 k-points) on 16 vCPUs (Intel Xeon).", "r²SCAN single point (12 atoms, 400 k-points, spin-polarised): 67 s on 16 vCPUs (Intel Xeon).", "Together these used 61 vCPU-minutes."]}}